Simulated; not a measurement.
{"formula": "Ca2Ga2SiO6(OH)2", "space_group": "I-42m", "property": "electric field gradients and quadrupole couplings", "method": {"name": "r²SCAN", "program": "dft", "known_error": "In our tests on 74 crystals, 83 quadrupole couplings of various elements lay typically 10% from the measured ones, and within 25% four times in five, though small ones can be far off."}, "notes": ["The gradients are for atoms at rest. Vzz is the tensor's principal value of largest size. A coupling is the size of eQVzz/h, for the isotope's tabulated quadrupole moment Q (Stone, IAEA, INDC(NDS)-0833, 2021). A site's number counts its element's sites in the structure's order.", "Our tests had no ²H. Where water or a CH₃, NH₃ or NH₄ group turns, a measured coupling is an average, and can be far smaller.", "The remaining notes are on the crystal's structure and ground state.", "The gap in r²SCAN is typically 20 to 30% too narrow, by our tests."], "values": {"sites": {"Ca": {"Vzz_1e21_V_per_m2": -1.73, "asymmetry": 0.66, "isotope": "43Ca", "quadrupole_coupling_size_MHz": 1.71, "highest_NQR_line_MHz": 0.349}, "Ga": {"Vzz_1e21_V_per_m2": -3.73, "asymmetry": 0.7, "Vzz_axis": "at 31° to its shortest bond (to O)", "isotope": "69Ga", "quadrupole_coupling_size_MHz": 15.4, "highest_NQR_line_MHz": 8.32}, "H": {"Vzz_1e21_V_per_m2": 4.58, "asymmetry": 0.0, "isotope": "2H", "quadrupole_coupling_size_MHz": 0.316, "highest_NQR_line_MHz": 0.237}, "Si": {"Vzz_1e21_V_per_m2": -0.22, "asymmetry": 0.0}, "O1": {"Vzz_1e21_V_per_m2": 12.3, "asymmetry": 0.03, "isotope": "17O", "quadrupole_coupling_size_MHz": 7.64, "highest_NQR_line_MHz": 2.29}, "O2": {"Vzz_1e21_V_per_m2": 7.69, "asymmetry": 0.76, "isotope": "17O", "quadrupole_coupling_size_MHz": 4.76, "highest_NQR_line_MHz": 1.31}, "O3": {"Vzz_1e21_V_per_m2": 7.1, "asymmetry": 0.72, "isotope": "17O", "quadrupole_coupling_size_MHz": 4.4, "highest_NQR_line_MHz": 1.22}}}, "structure": {"cell": {"a": 8.935, "c": 8.91}, "sites": [["Ca", "8i", 0.1399, 0.1399, 0.3576], ["Ga", "8f", 0.2559, 0, 0], ["H", "8i", 0.1845, 0.1845, 0.6591], ["Si", "4d", 0, 0.5, 0.25], ["O", "8i", 0.1145, 0.1145, 0.6172], ["O", "8i", 0.1497, 0.1497, 0.0896], ["O", "16j", 0.0867, 0.3763, 0.8536]], "relaxed_in": "r²SCAN", "starting_structure": "a calculated one from the Materials Project"}, "ground_state": {"method": "r²SCAN", "program": "dft", "energy_above_hull_meV_per_atom": 0, "magnetic_order": "none"}, "notes_on_the_results": {"notes": ["By Löwdin's projections, Ga's p orbital along the axis of Vzz holds 0.43 electrons, and the two across it 0.41 each on average. These counts move charge from anions to cations, so they compare only between sites with like neighbours, and to about 0.03 electron. In our tests an imbalance of under 0.2 electron followed the gradient poorly.", "The remaining notes are on the crystal's structure and ground state.", "The crystal's relaxation began in space group I-4 with 30 atoms in the primitive cell, and ended within 0.03 Å of the higher symmetry of space group I-42m."]}, "run_times": {"this_property": ["r²SCAN single point with electric field gradients (30 atoms, 108 k-points): 10 s on 16 vCPUs (AMD EPYC).", "r²SCAN single point (30 atoms, 108 k-points): 14 s on 16 vCPUs (AMD EPYC).", "Together these used 6.4 vCPU-minutes."]}}